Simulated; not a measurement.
{"conductor": "RuAl (CsCl type)", "space_group": "Pm-3m (221)", "shape": "a free-standing (110) film", "atoms_in_the_bare_cut's_repeat": "Al14Ru14", "nominal_thickness_nm_at_r²SCAN's_lattice": 2.95, "series": ["The (110) films of RuAl (CsCl type)", "Conductors' bare films of about 3 nm in thickness"], "about": "The ballistic conductance counts the channels that are open along the current, with the atoms at rest. It's the most that this perfect periodic structure could pass, with ideal contacts, and isn't a resistivity: a real line conducts far less once it's longer than a mean free path, and roughness can scatter its surface's states most.", "method": "Plane-wave PAW DFT in VASP, in r²SCAN, PBEsol, RPBE and PBEsol+SOC, at 450 eV, with the datasets Al and Ru_pv, about 15 Å of vacuum and no dipole correction. The structure is r²SCAN's, and in PBEsol and RPBE it's scaled evenly to that method's own bulk volume, without being relaxed again. PBEsol+SOC adds spin–orbit coupling to PBEsol's converged potential, without further self-consistency. The self-consistent run, which gives the work function, has a Gaussian smearing of 0.06 eV, and k-points that span 60 Å or more. In its fixed potential we took the bands and their slopes at 176 k-points in r²SCAN. Our own script then continued each level linearly across its cell of that mesh, found the chemical potential at 300 K, and averaged the number of open channels over the electrons' energies. The bulk's values are calculated likewise, along the same direction. The nominal thickness is that of a layer that holds the conductor's atoms at the bulk's mean volume for an atom. The excess energy is at 0 K, over as much of the bulk crystal as its atoms make. 1 fΩ m² is 10⁻¹⁵ Ω m², and one quantum is 77.5 µS.", "structure_found_by": "It's a flat cut through the crystal. It keeps r²SCAN's bulk lattice along its plane, in the shortest repeat. PBEsol relaxed all its atoms, both as cut and from a shaken start with no symmetry. The shaken one ended no lower, to within 9 meV, so r²SCAN then relaxed the other. Longer repeats and other packings weren't searched, so it needn't be the lowest form, and a real film might reconstruct or break up. r²SCAN's relaxation has 0.1 eV of smearing, and k-points that span 40 Å or more. With those it also tried a start with parallel moments and one with mixed signs. The cell is 0.006 eV lower with moments, so it was relaxed again with them, and the other methods start from those. Each method's final run also started from larger moments, whose state is taken, with no further relaxation, if it's over 3 meV lower. Another magnetic order may be lower still.", "tests": "Our sums gave free electrons' exact conductance within 1% in one, two and three dimensions, but they can miscount at a node or a small gap, usually upwards, unless the mesh there is very fine. Several metals' bulk conductances are within about 1% of those that a second code, our DFT code, gave by another method, and CoSi's and CuAl2's within 3%. A finer mesh moved most tested bulks' by at most about 1%. In seven films, of Cu, Ru, Mo, NiAl, MoP, CoSi and NbAs, a cutoff of 600 eV, 5 Å more vacuum, denser k-points or a finer mesh for the bands moved r²SCAN's conductance by at most 1.1%, its excess energy by 0.4% and its work function by 0.03 eV (0.7%). ", "lab_check": "The conductance hasn't been checked against measurements. The work functions missed our check, on 24 clean faces of ten elements, in films of 1.5 nm or more, against Derry, Kern and Worth's recommended values (as arXiv:1902.07811 quotes them). On average r²SCAN's were 0.28 eV (5.9%) off, PBEsol's 0.20 eV (4.2%) and RPBE's 0.41 eV (8.7%), mostly too low, where our mark was 5%. Their changes between faces were 38 to 43% off, against a mark of 35%, though about 89% had the right sign.", "doubts": ["Some of these results are doubtful; see the notes after them."], "results": {"r²SCAN": {"ballistic_conductance_along": {"[001]": {"in_quanta_of_2e2_over_h_per_nm_of_width": 45.0, "per_area_of_the_cross_section_per_fOhm_m2": 1.18, "the_bulk's_per_fOhm_m2": 1.27, "over_the_bulk's": 0.931, "quanta_with_the_chemical_potential_shifted_by_eV": {"-0.2": 47.5, "-0.1": 45.6, "+0.1": 41.9, "+0.2": 37.2}, "percent_in_the_up_spin": 50, "conductivity_over_the_bulk's_if_all_states_had_one_lifetime": 0.804}, "[1-10]": {"in_quanta_of_2e2_over_h_per_nm_of_width": 35.2, "per_area_of_the_cross_section_per_fOhm_m2": 0.923, "the_bulk's_per_fOhm_m2": 1.36, "over_the_bulk's": 0.678, "quanta_with_the_chemical_potential_shifted_by_eV": {"-0.2": 39.7, "-0.1": 37.4, "+0.1": 32.4, "+0.2": 28.8}, "percent_in_the_up_spin": 46, "conductivity_over_the_bulk's_if_all_states_had_one_lifetime": 0.569}}, "density_of_states_at_the_chemical_potential_per_eV_and_atom_of_the_conductor": 0.779, "the_bulk's_density_of_states": 0.773, "work_function_eV": 4.81, "excess_energy_eV_per_atom": 0.137, "excess_energy_per_nominal_surface_J_m2": 2.45, "moments_in_the_atoms'_spheres_muB": {"least": -0.02, "most": 0.34, "sum": 0.76}}, "PBEsol": {"lengths_scaled_by": 0.9978, "ballistic_conductance_along": {"[001]": {"in_quanta_of_2e2_over_h_per_nm_of_width": 45.6, "per_area_of_the_cross_section_per_fOhm_m2": 1.2, "the_bulk's_per_fOhm_m2": 1.28, "over_the_bulk's": 0.937, "quanta_with_the_chemical_potential_shifted_by_eV": {"-0.2": 46.4, "-0.1": 46.7, "+0.1": 43.9, "+0.2": 39.1}, "conductivity_over_the_bulk's_if_all_states_had_one_lifetime": 0.795}, "[1-10]": {"in_quanta_of_2e2_over_h_per_nm_of_width": 35.3, "per_area_of_the_cross_section_per_fOhm_m2": 0.929, "the_bulk's_per_fOhm_m2": 1.37, "over_the_bulk's": 0.678, "quanta_with_the_chemical_potential_shifted_by_eV": {"-0.2": 39.2, "-0.1": 37.5, "+0.1": 32.5, "+0.2": 28.7}, "conductivity_over_the_bulk's_if_all_states_had_one_lifetime": 0.554}}, "density_of_states_at_the_chemical_potential_per_eV_and_atom_of_the_conductor": 0.815, "the_bulk's_density_of_states": 0.794, "work_function_eV": 4.82, "excess_energy_eV_per_atom": 0.142, "excess_energy_per_nominal_surface_J_m2": 2.54, "moments_in_the_atoms'_spheres_muB": "none"}, "RPBE": {"lengths_scaled_by": 1.0125, "ballistic_conductance_along": {"[001]": {"in_quanta_of_2e2_over_h_per_nm_of_width": 45.2, "per_area_of_the_cross_section_per_fOhm_m2": 1.17, "the_bulk's_per_fOhm_m2": 1.24, "over_the_bulk's": 0.944, "quanta_with_the_chemical_potential_shifted_by_eV": {"-0.2": 47.0, "-0.1": 46.5, "+0.1": 42.4, "+0.2": 36.2}, "conductivity_over_the_bulk's_if_all_states_had_one_lifetime": 0.78}, "[1-10]": {"in_quanta_of_2e2_over_h_per_nm_of_width": 35.1, "per_area_of_the_cross_section_per_fOhm_m2": 0.911, "the_bulk's_per_fOhm_m2": 1.33, "over_the_bulk's": 0.686, "quanta_with_the_chemical_potential_shifted_by_eV": {"-0.2": 39.4, "-0.1": 37.7, "+0.1": 31.9, "+0.2": 27.7}, "conductivity_over_the_bulk's_if_all_states_had_one_lifetime": 0.566}}, "density_of_states_at_the_chemical_potential_per_eV_and_atom_of_the_conductor": 0.875, "the_bulk's_density_of_states": 0.855, "work_function_eV": 4.59, "excess_energy_eV_per_atom": 0.119, "excess_energy_per_nominal_surface_J_m2": 2.07, "moments_in_the_atoms'_spheres_muB": "none"}, "PBEsol+SOC": {"lengths_scaled_by": 0.9978, "ballistic_conductance_along": {"[001]": {"in_quanta_of_2e2_over_h_per_nm_of_width": 44.4, "per_area_of_the_cross_section_per_fOhm_m2": 1.17, "the_bulk's_per_fOhm_m2": 1.26, "over_the_bulk's": 0.923, "quanta_with_the_chemical_potential_shifted_by_eV": {"-0.2": 45.3, "-0.1": 44.9, "+0.1": 42.8, "+0.2": 38.5}, "conductivity_over_the_bulk's_if_all_states_had_one_lifetime": 0.757}, "[1-10]": {"in_quanta_of_2e2_over_h_per_nm_of_width": 32.9, "per_area_of_the_cross_section_per_fOhm_m2": 0.865, "the_bulk's_per_fOhm_m2": 1.34, "over_the_bulk's": 0.648, "quanta_with_the_chemical_potential_shifted_by_eV": {"-0.2": 36.4, "-0.1": 34.5, "+0.1": 30.6, "+0.2": 27.8}, "conductivity_over_the_bulk's_if_all_states_had_one_lifetime": 0.522}}, "density_of_states_at_the_chemical_potential_per_eV_and_atom_of_the_conductor": 0.81, "the_bulk's_density_of_states": 0.787}}, "agreement_on_the_conductance_per_area": {"[001]": {"range_across_methods_as_percent_of_their_mean": 3, "it_is": "below the bulk's in every method"}, "[1-10]": {"range_across_methods_as_percent_of_their_mean": 7, "it_is": "below the bulk's in every method"}}, "inside_the_film": {"about": "In r²SCAN. The shares of the conductance along [001] weigh each state by its projections on the atoms' spheres, which favour d orbitals.", "layers": 14, "spacings_of_the_top_layers_in_the_bulk_and_here_A": [[2.109, 2.092], [2.109, 2.1], [2.109, 2.11]], "percent_of_the_conductance_by_layer_from_the_top": [["AlRu", 7.6], ["AlRu", 6.9], ["AlRu", 6.7], ["AlRu", 7.1], ["AlRu", 7.1], ["AlRu", 7.4], ["AlRu", 7.1], ["AlRu", 7.1], ["AlRu", 7.4], ["AlRu", 7.1], ["AlRu", 7.1], ["AlRu", 6.7], ["AlRu", 6.9], ["AlRu", 7.6]], "surface_states": {"about": "States with over three quarters of their weight within 5 Å of the outermost atoms. We haven't tested which of them are topological.", "percent_of_the_conductance": 2, "percent_of_the_atoms_that_lie_there": 43}}, "structure_in_r²SCAN": {"repeat_A": [[2.983, 0.0, 0.0], [0.0, 4.2186, 0.0]], "currents'_directions": {"[001]": [1.0, 0.0, 0.0], "[1-10]": [0.0, 1.0, 0.0]}, "atoms_A": [["Al", 1.492, 0.0, 7.537], ["Ru", 0.0, 2.109, 7.507], ["Al", 1.492, 2.109, 9.607], ["Ru", 0.0, 0.0, 9.62], ["Al", 1.492, 0.0, 11.716], ["Ru", 0.0, 2.109, 11.711], ["Al", 1.492, 2.109, 13.823], ["Ru", 0.0, 0.0, 13.824], ["Al", 1.492, 0.0, 15.933], ["Ru", 0.0, 2.109, 15.932], ["Al", 1.492, 2.109, 18.04], ["Ru", 0.0, 0.0, 18.039], ["Al", 1.492, 0.0, 20.146], ["Ru", 0.0, 2.109, 20.145], ["Al", 1.492, 2.109, 22.254], ["Ru", 0.0, 0.0, 22.255], ["Al", 1.492, 0.0, 24.36], ["Ru", 0.0, 2.109, 24.361], ["Al", 1.492, 2.109, 26.467], ["Ru", 0.0, 0.0, 26.468], ["Al", 1.492, 0.0, 28.577], ["Ru", 0.0, 2.109, 28.576], ["Al", 1.492, 2.109, 30.684], ["Ru", 0.0, 0.0, 30.689], ["Al", 1.492, 0.0, 32.793], ["Ru", 0.0, 2.109, 32.78], ["Al", 1.492, 2.109, 34.863], ["Ru", 0.0, 0.0, 34.893]], "their_moments_muB": [-0.01, 0.32, -0.01, 0.08, 0.0, -0.02, 0.0, -0.02, 0.0, -0.01, 0.0, 0.0, 0.0, 0.0, 0.0, 0.0, 0.0, 0.0, 0.0, -0.01, 0.0, -0.02, 0.0, -0.02, -0.01, 0.08, -0.01, 0.32]}, "notes_on_the_results": {"doubts": ["It has moments in r²SCAN, unlike the bulk in these runs. r²SCAN tends to overestimate a metal's moments, so they may be too large or spurious.", "The methods differ by over half on the largest moment, which is part of their spread."]}, "run_times": ["r²SCAN relaxation of a bulk crystal, in VASP (2 atoms): 20 s on 16 vCPUs (AMD EPYC).", "r²SCAN bands of a bulk crystal, in VASP (2 atoms): 431 s on 16 vCPUs (Intel Xeon).", "PBEsol relaxation of a bulk crystal, in VASP, 2 runs (2 atoms): 6 to 12 s each on 16 vCPUs (AMD EPYC, Intel Xeon).", "PBEsol bands of a bulk crystal, in VASP (2 atoms): 132 s on 16 vCPUs (Intel Xeon).", "RPBE relaxation of a bulk crystal, in VASP, 2 runs (2 atoms): 7 to 16 s each on 16 vCPUs (AMD EPYC).", "RPBE bands of a bulk crystal, in VASP (2 atoms): 176 s on 16 vCPUs (Intel Xeon).", "PBEsol bands with spin–orbit coupling of a bulk crystal, in VASP (2 atoms): 924 s on 16 vCPUs (AMD EPYC).", "PBEsol relaxation of a film, in VASP, 2 runs (28 atoms): 480 to 1,494 s each on 32 vCPUs (Intel Xeon).", "r²SCAN relaxation of a film, in VASP, 2 runs (28 atoms): 1,432 to 3,173 s each on 32 vCPUs (AMD EPYC).", "r²SCAN single point of a film, in VASP, 3 runs (28 atoms): 3,309 to 7,917 s each on 32 vCPUs (AMD EPYC).", "r²SCAN bands of a film, in VASP (28 atoms): 18,170 s on 32 vCPUs (Intel Xeon).", "r²SCAN single point of a bulk crystal, in VASP (2 atoms): 220 s on 16 vCPUs (AMD EPYC).", "PBEsol bands of a film, in VASP (28 atoms): 3,921 s on 32 vCPUs (Intel Xeon).", "PBEsol single point of a film, in VASP (28 atoms): 2,629 s on 32 vCPUs (AMD EPYC).", "PBEsol single point of a bulk crystal, in VASP (2 atoms): 42 s on 16 vCPUs (AMD EPYC).", "RPBE bands of a film, in VASP (28 atoms): 5,441 s on 32 vCPUs (Intel Xeon).", "RPBE single point of a film, in VASP (28 atoms): 2,474 s on 32 vCPUs (AMD EPYC).", "RPBE single point of a bulk crystal, in VASP (2 atoms): 80 s on 16 vCPUs (AMD EPYC).", "PBEsol bands with spin–orbit coupling of a film, in VASP (28 atoms): 6,715 s on 32 vCPUs (AMD EPYC)."]}